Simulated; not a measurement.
{"material": "amorphous Nb₃₉Si₃₇Ge₂₄ oxide", "family": "optical oxide films and glasses", "design": {"base": "Si", "second": "Nb", "second_percent": 39, "third": "Ge", "third_percent": 24, "fourth": null, "fourth_percent": 0}, "nominal_atomic_percent": {"Ge": 7.51, "Nb": 12.21, "O": 68.7, "Si": 11.58}, "method": "One cell of this glass, which learned potentials quenched from the melt and DFT then relaxed. One cell's values scatter about the glass's. Springs kept the hot anions from pairing. So fast a quench leaves more disorder than a real glass has, and the composition may really crystallise or unmix. VASP then calculated the cells in r²SCAN+rVV10 at one k-point, without spin. A learned potential proposes how the ions follow a strain or a field, and directions in which it slides are pinned. That can leave one cell's modulus a fifth too high. The moduli are Voigt's averages, an upper bound. Neighbours are counted within 1.32 times the cation's usual distance to its three nearest anions, and their means are over the cations. The mean bond length averages each kind of bond's median. The formation energy is from the elements' crystals and molecules, with no correction. The electrons' responses are plain r²SCAN's. The spectrum is of independent electrons on a finer mesh, with the empty bands raised by HSE06's shift. Tauc's line is fitted where α is 30,000 to 200,000 per cm, and no gap is given where it ends well below the cells' lowest transitions. The index is at 633 nm, from ε∞ in a finite field, with that spectrum's dispersion.", "check_against_measurements": {"summary": "Against measurements on dense films and bulk glasses of oxides and oxynitrides, this method's mean error, and its root-mean-square error in a change, were: density 1% low and 5% (45 cases); Young's modulus 18% low and 21% (29 cases); index 1% high and 3% (34 cases); dielectric constant κ 3% low and 37% (76 cases); Tauc gap 13% low and 23% (31 cases, and 1 with no value). Over amorphous materials of all sorts, they were 1% high and 2% for 50 bond lengths, and 1% high and 13% for 53 coordination numbers. No formation energy or thermal conductivity was compared.", "properties": {"density": {"bar": "met", "least_change_taken_as_resolved": "12%"}, "Young's modulus": {"bar": "missed, with an error in a change of 21% (23% among films), against a bar of 11% and 64% for predicting no change", "least_change_taken_as_resolved": "26%"}, "refractive index": {"bar": "missed, with an error in a change of 4.1% among films, against a bar of 3.5% and 19% for predicting no change", "least_change_taken_as_resolved": "7%"}, "dielectric constant κ": {"bar": "missed, with an error in a change of 37% (45% among films), against a bar of 15% and 90% for predicting no change", "least_change_taken_as_resolved": "57%"}, "Tauc gap": {"bar": "missed, with an error in a change of 23%, against a bar of 9% and 39% for predicting no change", "least_change_taken_as_resolved": "26%"}, "mean bond length": {"bar": "missed, with an error in a change of 2.7% among films, against a bar of 2% and 22% for predicting no change", "least_change_taken_as_resolved": "4%"}, "mean coordination number": {"bar": "missed, with an error in a change of 13% (15% among films), against a bar of 10% and 69% for predicting no change", "least_change_taken_as_resolved": "17%"}}}, "atoms_in_the_cell": {"Ge": 7, "Nb": 12, "O": 66, "Si": 11}, "density_g_per_cm3": 2.976, "youngs_modulus_gpa": 46.146, "mean_coordination": 4.567, "mean_bond_length_angstrom": 1.798, "formation_energy_ev_per_atom": -2.573, "static_dielectric_constant": 7.387, "refractive_index": 1.675, "tauc_gap_ev": 4.706, "bulk_modulus_gpa": 25.842, "shear_modulus_gpa": 19.189, "electronic_dielectric_constant": 2.716, "hse06_gap_between_levels_at_gamma_ev": 4.598, "failures": [], "structure_from_the_learned_potential": {"cubic_cell_side_angstrom": 11.859, "positions_angstrom": {"Ge": [[10.629, 7.675, 11.177], [11.636, 6.494, 6.355], [9.694, 9.186, 1.979], [3.195, 4.707, 8.255], [7.565, 10.655, 3.357], [1.555, 8.527, 9.641], [3.116, 0.725, 0.138]], "Nb": [[6.878, 7.012, 6.62], [4.967, 8.604, 9.364], [0.586, 0.773, 8.434], [6.274, 2.295, 1.195], [3.098, 3.824, 1.011], [11.822, 1.898, 0.108], [9.063, 5.999, 4.565], [4.598, 8.454, 4.318], [10.753, 9.241, 7.981], [2.606, 7.846, 6.74], [4.295, 11.542, 2.914], [9.43, 0.623, 1.244]], "O": [[6.431, 5.228, 3.462], [0.645, 1.44, 10.1], [2.313, 0.008, 8.126], [5.541, 5.675, 6.199], [9.236, 9.487, 8.736], [10.522, 9.684, 6.133], [5.66, 7.626, 2.837], [2.344, 3.494, 2.753], [1.479, 0.847, 0.688], [2.142, 10.114, 10.184], [10.253, 9.005, 3.628], [3.645, 1.301, 3.738], [4.112, 2.214, 0.32], [3.577, 11.268, 1.2], [8.719, 7.828, 5.516], [1.048, 7.5, 5.721], [8.966, 7.632, 10.731], [6.394, 3.832, 11.817], [3.513, 7.129, 4.725], [8.361, 0.234, 2.799], [10.579, 8.025, 1.034], [8.3, 10.348, 4.898], [3.672, 9.184, 6.101], [11.585, 8.688, 10.082], [4.489, 10.399, 8.937], [6.352, 3.357, 5.296], [6.734, 8.734, 10.001], [4.445, 3.712, 7.473], [10.704, 7.304, 7.565], [7.937, 9.406, 2.147], [8.066, 5.566, 6.083], [8.748, 4.173, 4.088], [7.192, 2.792, 2.732], [5.652, 0.66, 1.895], [5.863, 10.644, 3.697], [6.165, 8.287, 5.442], [10.878, 4.156, 9.24], [11.37, 11.202, 8.331], [7.811, 1.473, 0.473], [1.671, 3.33, 0.092], [3.858, 3.75, 4.953], [11.015, 3.576, 11.771], [10.871, 6.135, 4.799], [6.867, 6.109, 10.276], [8.828, 4.708, 11.118], [10.861, 1.649, 1.831], [1.065, 8.761, 7.922], [7.935, 7.201, 8.196], [3.534, 9.917, 3.51], [3.128, 8.033, 8.713], [8.336, 6.855, 3.03], [11.169, 6.043, 11.005], [3.375, 5.618, 0.483], [3.518, 0.469, 10.353], [4.732, 3.353, 2.388], [7.064, 6.089, 0.981], [2.835, 5.973, 7.13], [5.466, 7.635, 7.909], [11.796, 2.321, 7.531], [10.1, 10.718, 1.211], [4.393, 7.657, 10.939], [0.085, 4.865, 6.874], [1.718, 3.826, 8.644], [10.363, 0.874, 11.372], [1.833, 7.168, 10.77], [3.687, 5.316, 9.815]], "Si": [[6.798, 6.518, 2.514], [7.297, 5.159, 11.517], [7.701, 7.442, 9.778], [10.412, 4.648, 10.741], [7.154, 3.852, 3.957], [3.11, 11.132, 9.354], [3.672, 2.951, 3.574], [9.446, 9.221, 5.039], [5.06, 4.143, 6.0], [3.298, 6.455, 10.922], [0.166, 3.853, 8.113]]}}, "structure_relaxed_by_dft": {"cubic_cell_side_angstrom": 11.858, "positions_angstrom": {"Ge": [[10.626, 7.673, 11.174], [11.646, 6.505, 6.368], [9.677, 9.183, 1.976], [3.192, 4.705, 8.266], [7.549, 10.661, 3.36], [1.556, 8.53, 9.643], [3.132, 0.727, 0.142]], "Nb": [[6.873, 7.011, 6.615], [4.967, 8.607, 9.354], [0.584, 0.776, 8.434], [6.269, 2.283, 1.19], [3.111, 3.828, 1.01], [11.836, 1.896, 0.135], [9.064, 6.007, 4.57], [4.595, 8.456, 4.31], [10.759, 9.251, 7.988], [2.618, 7.852, 6.74], [4.286, 11.533, 2.906], [9.43, 0.623, 1.234]], "O": [[6.44, 5.239, 3.461], [0.643, 1.406, 10.115], [2.313, 0.018, 8.115], [5.53, 5.676, 6.196], [9.229, 9.455, 8.737], [10.524, 9.671, 6.137], [5.658, 7.633, 2.829], [2.327, 3.498, 2.74], [1.498, 0.846, 0.717], [2.139, 10.128, 10.177], [10.244, 9.016, 3.625], [3.62, 1.3, 3.718], [4.14, 2.206, 0.329], [3.604, 11.246, 1.178], [8.72, 7.825, 5.514], [1.06, 7.505, 5.713], [8.961, 7.634, 10.736], [6.394, 3.841, 11.835], [3.537, 7.114, 4.741], [8.36, 0.231, 2.789], [10.566, 8.017, 1.035], [8.296, 10.355, 4.901], [3.68, 9.196, 6.094], [11.586, 8.693, 10.087], [4.493, 10.406, 8.938], [6.337, 3.358, 5.29], [6.734, 8.732, 9.987], [4.432, 3.711, 7.47], [10.698, 7.302, 7.579], [7.917, 9.407, 2.144], [8.064, 5.564, 6.09], [8.742, 4.18, 4.096], [7.18, 2.792, 2.733], [5.664, 0.65, 1.923], [5.846, 10.637, 3.71], [6.168, 8.288, 5.429], [10.869, 4.149, 9.235], [11.37, 11.195, 8.337], [7.811, 1.475, 0.472], [1.692, 3.312, 0.082], [3.845, 3.752, 4.947], [11.039, 3.572, 11.757], [10.876, 6.137, 4.809], [6.878, 6.106, 10.267], [8.834, 4.708, 11.128], [10.868, 1.641, 1.844], [1.069, 8.745, 7.918], [7.947, 7.196, 8.185], [3.522, 9.907, 3.488], [3.129, 8.04, 8.713], [8.341, 6.869, 3.026], [11.169, 6.044, 10.995], [3.378, 5.631, 0.497], [3.512, 0.486, 10.347], [4.72, 3.357, 2.391], [7.067, 6.103, 0.976], [2.819, 5.972, 7.148], [5.464, 7.625, 7.9], [11.802, 2.321, 7.529], [10.096, 10.711, 1.199], [4.398, 7.662, 10.931], [0.096, 4.876, 6.888], [1.713, 3.827, 8.668], [10.364, 0.88, 11.382], [1.833, 7.163, 10.763], [3.695, 5.312, 9.828]], "Si": [[6.803, 6.529, 2.509], [7.3, 5.162, 11.518], [7.707, 7.443, 9.764], [10.414, 4.644, 10.735], [7.149, 3.853, 3.958], [3.112, 11.146, 9.343], [3.648, 2.95, 3.569], [9.441, 9.225, 5.041], [5.05, 4.145, 5.996], [3.302, 6.457, 10.932], [0.165, 3.85, 8.117]]}}, "run_times": ["melt and quench on the learned potential PET-MAD-S 1.6 (with VASP's single points, to correct its pressure), 6 runs (96 to 102 atoms): 5,514 to 11,146 s each on 4 vCPUs (AMD EPYC, Intel Xeon).", "r²SCAN+rVV10 relaxation in VASP, 6 runs (96 to 102 atoms): 567 to 1,119 s each on 16 vCPUs (AMD EPYC, Intel Xeon).", "r²SCAN response to a field in VASP, 4 runs (96 to 102 atoms): 1,977 to 4,292 s each on 16 vCPUs (AMD EPYC).", "r²SCAN response to a field in VASP (again, by damped steps, as the Born charges had missed their sum rule), 4 runs (96 to 102 atoms): 2,355 to 4,801 s each on 16 vCPUs (AMD EPYC, Intel Xeon).", "r²SCAN+rVV10 force constants in VASP, 4 runs (96 to 102 atoms): 1,038 to 2,341 s each on 16 vCPUs (AMD EPYC, Intel Xeon).", "r²SCAN+rVV10 elastic constants in VASP, 6 runs (96 to 102 atoms): 1,551 to 2,883 s each on 16 vCPUs (AMD EPYC).", "HSE06 levels in VASP, 4 runs (96 to 102 atoms): 155 to 336 s each on 16 vCPUs (AMD EPYC, Intel Xeon).", "r²SCAN optical spectrum in VASP, 4 runs (96 to 102 atoms): 669 to 897 s each on 16 vCPUs (AMD EPYC, Intel Xeon)."]}